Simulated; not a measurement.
{"formula": "KAuCl2", "space_group": "R-3m", "property": "effective masses", "method": {"name": "r²SCAN+rVV10 without spin–orbit coupling or phonons, as the bare bands' conductivity masses, averaged over each edge's carriers at 300 K", "program": "The DFT code and BoltzTraP2 26.3.1", "known_error": "In our tests against HSE06 with spin–orbit coupling, r²SCAN's mean masses were 8% off for the electrons of 12 semiconductors and 13% off for the holes of nine, which were mostly too light."}, "notes": ["A carrier's mass is the harmonic mean over directions.", "The distance to the next band is the least at one k-point, among the states within 0.1 eV of the edge.", "Spin–orbit coupling on its heavy atoms can change the masses markedly.", "Coordinates of k are in the reciprocal axes of the conventional cell.", "The remaining notes are on the crystal's structure and ground state.", "In our tests on compounds of Rh, Ir, Pd, Pt or Au with oxygen or a halogen, the gap in r²SCAN+rVV10 was typically 30 to 50% narrower than HSE06's, which may itself be too wide.", "With spin–orbit coupling a gap in r²SCAN+rVV10 is usually too narrow, so it needn't be nearer the real one than the gap without."], "values": {"electron_mass_mₑ": 0.59, "electron_masses_by_direction_mₑ": {"in the ab plane": 1.4, "along c": 0.27}, "electron_density_of_states_mass_mₑ": 0.81, "effective_density_of_conduction_states_at_300_K_per_cm3": 1.8e+19, "conduction_bottom_at": "Γ", "distance_to_the_next_conduction_band_eV": 2.33, "hole_mass_mₑ": 1.9, "hole_masses_by_direction_mₑ": {"in the ab plane": 2.0, "along c": 1.7}, "hole_density_of_states_mass_mₑ": 4.0, "effective_density_of_valence_states_at_300_K_per_cm3": 2e+20, "valence_top_at": "zone-boundary point k = (0.5, 0, 0.5)", "distance_to_the_next_valence_band_eV": 0.3}, "structure": {"cell": {"a": 5.804, "c": 10.701}, "sites": [["K", "3a", 0, 0, 0], ["Au", "3b", 0, 0, 0.5], ["Cl", "6c", 0, 0, 0.286]], "relaxed_in": "r²SCAN+rVV10", "starting_structure": "a calculated one from the Alexandria database"}, "ground_state": {"method": "r²SCAN+rVV10", "program": "dft", "energy_above_hull_meV_per_atom": 79, "magnetic_order": "none"}, "notes_on_the_results": {"notes": ["The remaining notes are on the crystal's structure and ground state.", "The crystal's relaxation began in space group C2/m with 4 atoms in the primitive cell, and ended within 0.03 Å of the higher symmetry of space group R-3m."]}, "run_times": {"this_property": ["r²SCAN+rVV10 single point with band energies, 5 runs (4 atoms, 105 k-points): from 9 s to 14 s (both of those: bands at 320 k-points) on 4 vCPUs (Intel Xeon), summing to 56 s.", "BoltzTraP2, band interpolation and Boltzmann transport (4 atoms, 3 bands, 659 irreducible k-points): 10 s on 4 vCPUs (AMD EPYC).", "Together these used 4.4 vCPU-minutes."]}}